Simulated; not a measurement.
{"formula": "C7H10N2", "space_group": "P2_1/c", "property": "point defect", "of": {"defect": "O on N's site", "site": ["N", "4e", 0.3414, 0.1824, 0.4266]}, "method": {"name": "r²SCAN+rVV10 supercell at one k-point, searched from several starting structures in PBEsol, corrected for its size, and set against HSE06's band edges", "program": "VASP 6.6.1, with our DFT code for the band edges and the permittivity, and pydefect 0.10.1 for the correction"}, "notes": ["Charges from +1 to −1 were calculated, in a supercell of 152 atoms whose images lie 10.7 Å apart. There, at one mean-value k-point, away from Γ, VASP relaxed 14 defect structures with PBEsol, and then, with r²SCAN+rVV10, the best at each charge that the defect held. A relaxation stops, often at its first step in the second functional, once it is predicted to gain under 4 meV more in the first or 8 meV in the second, and that gain is counted. One that runs out of steps may have up to 50 meV left. The size correction (after Kumagai and Oba) uses a static permittivity of 2.9 to 3.8 by axis. Of two sites it is on the one that is lowest at a charge of +1, by 0.10 eV in PBEsol. Its other charges were started only there, and on another site its levels may differ.", "Only the nearest neighbours are listed, so longer bonds may be left out.", "The remaining notes are on the crystal's structure and ground state.", "In a crystal of molecules, the gap in r²SCAN+rVV10 was typically 35 to 45% narrower than by G₀W₀ in our tests."], "caution": "Some of these results are doubtful; see the notes after them.", "structure": {"cell": {"a": 11.506, "b": 7.467, "c": 7.603, "beta": 89.79}, "sites": [["C", "4e", 0.0984, 0.1721, 0.3302], ["C", "4e", 0.1572, 0.5563, 0.6036], ["C", "4e", 0.1883, 0.0594, 0.2398], ["C", "4e", 0.2391, 0.6629, 0.5196], ["C", "4e", 0.3046, 0.0664, 0.2939], ["C", "4e", 0.3546, 0.6537, 0.5717], ["C", "4e", 0.3886, 0.5401, 0.7077], ["H", "4e", 0.0128, 0.1514, 0.2725], ["H", "4e", 0.0668, 0.5631, 0.5649], ["H", "4e", 0.0918, 0.1404, 0.4708], ["H", "4e", 0.1188, 0.1848, 0.8219], ["H", "4e", 0.2141, 0.7507, 0.4128], ["H", "4e", 0.2768, 0.2417, 0.4961], ["H", "4e", 0.42, 0.7313, 0.5022], ["H", "4e", 0.4022, 0.1302, 0.5095], ["H", "4e", 0.4397, 0.0987, 0.8167], ["H", "4e", 0.4671, 0.5905, 0.208], ["N", "4e", 0.3414, 0.1824, 0.4266], ["N", "4e", 0.504, 0.5351, 0.7665]], "relaxed_in": "r²SCAN+rVV10", "starting_structure": "a measured one from the Crystallography Open Database"}, "values": {"stable_charges": null, "transition_levels": null, "formation_energy_with_fermi_level_at_valence_band_top_eV": null, "formation_energy_with_fermi_level_in_mid_gap_eV": null}, "ground_state": {"method": "r²SCAN+rVV10", "program": "our DFT code", "energy_above_hull_meV_per_atom": 105, "magnetic_order": "none"}, "notes_on_the_results": {"notes": ["The band edges are HSE06's, by our DFT code, 4.3 eV apart. Aligned by the mean electrostatic potential, HSE06's valence-band top lies 0.40 eV below r²SCAN+rVV10's, and its conduction-band bottom 0.37 eV above r²SCAN+rVV10's, whose gap is 3.53 eV with the supercell's settings. Unless it is said below, a deep level stays put while those edges move, so its depth changes by that edge's shift.", "The defect's levels aren't settled, since at a charge of −1 a run didn't finish or didn't settle.", "The study goes on without counting those runs of the defect, so none of the numbers below is settled. As the Fermi level rises through the gap, the defect's charge goes from +1 to −1. (+1/−1) lies 1.85 eV above the valence-band top and 2.45 eV below the conduction-band bottom. It takes more than one electron at once (negative U), and there the charge 0 lies 0.30 eV higher. A missing state could only deepen the donor level.", "At a charge of +1, it has 1 H at 0.98 Å, where N had 2 H at 1.02 Å (of which 1 H is now 2.06 Å away), and one H atom has moved 1.1 Å away from the defect's site. At a charge of −1, it has 1 C at 1.30 Å, where N had 2 H at 1.02 Å and 1 C at 1.40 Å (of which 2 H are now 2.28 to 3.00 Å away), and lies 0.4 Å off the site, and one H atom has moved 2.5 Å away from the defect's site.", "Formation energy, not settled: 1.60 eV with the Fermi level in mid-gap (0.06 eV at the valence-band top and −0.55 eV at the conduction-band bottom), with chemical potentials, counted from the elements at 0 K, of −2.62 eV for O and −0.49 eV for N, in equilibrium with elemental C, solid CH₄ from the Materials Project, solid NH₃ from the Materials Project and solid NH₃·H₂O. By these energies the crystal can't form from H₂ and N₂ at 1000 K and 1 bar (−0.71 eV for H and −1.03 eV for N), so, of the growths that its competing phases allow, the one that needs the least of those gases is taken, whether or not it is the best. Where the energy is below zero, the defect would form until it had moved the Fermi level. These energies put the crystal 105 meV per atom above its competing phases of other formulas, so it is taken as level with them, which narrows the chemical potentials' range or fixes them.", "At a charge of +1 the defect can capture an electron from the conduction-band bottom, which frees 2.15 eV. Its luminescence isn't settled, since with the atoms held the charge of 0 didn't stay on the defect, so these numbers are only for information. The atoms then rearrange, by 5.3 amu^½ Å in mass-weighted distance, and give 1.21 eV to phonons, so the emission peaks at 0.94 eV. Of that relaxation, 0.07 eV is the correction for the cell's size, mostly for the ions' polarisation beyond it. The motion and its forces are only those within the cell. An atom moves by 1.5 Å or more, so that distance is too long if a like site lies nearer. By the forces that set off that motion, the phonons' mean energy is 39 meV, and so the Huang–Rhys factor is 31. That makes the band 0.51 eV wide at half its height in the cold, and 0.64 eV at 300 K. The two states' parabolas cross 0.18 eV up, which is the classical barrier to capture without light. Any error in HSE06's gap passes into these energies. This capture is at the level (+1/0), 2.15 eV above the valence-band top and 2.15 eV below the conduction-band bottom. That isn't among the levels above, since the state at a charge of 0 misses being stable by 0.30 eV where it comes nearest. In that state, with one unpaired electron and 73% of the atoms' spin on one O, two C and one N, it has 1 C at 1.26 Å, where N had 2 H at 1.02 Å and 1 C at 1.40 Å (of which 2 H are now 2.38 to 3.08 Å away), and lies 0.3 Å off the site, and one H atom has moved 2.6 Å away from the defect's site.", "At a charge of −1 at least one starting structure didn't settle, or rearranged the whole cell, and is left out.", "The remaining notes are on the crystal's structure and ground state.", "Its volume ends 8% smaller than in the measured structure from which it began. The calculation leaves out thermal and zero-point expansion."], "on_the_method": {"known_error": "Twenty donors' levels were 0.15 eV from measured ones on average, but the seven deeper than 0.1 eV were 0.4 off and the worst 1.4; formation energies were 0.5 eV off for Schottky and Frenkel pairs, nearly all in halides, and a like calculation of neutral oxygen vacancies was 0.8 eV off."}}, "run_times": {"this_property": ["Our DFT code, r²SCAN single point, 2 runs (76 atoms): 11 s (18 k-points) and 16 s (75 k-points) on 16 vCPUs.", "Our DFT code, r²SCAN single point with band energies, 3 runs (76 atoms): from 22 s (32 k-points, bands at 4 k-points) to 40 s (18 k-points, bands at 67 k-points) on 16 vCPUs (Intel Xeon), summing to 86 s.", "Our DFT code, HSE06 single point with band energies (76 atoms, 8 k-points, bands at 2 k-points): 3.9 min on 16 vCPUs (Intel Xeon).", "Our DFT code, r²SCAN DFPT Γ-point phonons, permittivity and Born charges with their ground state (76 atoms, 18 k-points, further k-points of its own for the field's response): 2.0 min on 16 vCPUs (AMD EPYC).", "pydefect, finite-size charge corrections, 14 runs: 2 to 3 s each on 4 vCPUs, summing to 30 s.", "Its runs, timed or not, include those on the perfect crystal, and any on an element, but not those behind its hull of competing phases."]}}